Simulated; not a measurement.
{"material": "amorphous SiO₂/largely crystalline HfO₂ with an oxide layer of 75% Zr and 25% Ga", "family": "dipole layers between amorphous silica and largely crystalline hafnia", "design": {"dopant": "Ga", "codopant": "Zr", "share": 75}, "added_cations_1e14_per_cm2": {"Ga": 1.81, "Zr": 5.44}, "method": "Learned potentials made this structure. NEP89 quenched the two films, and PET-MAD relaxed them, and then, with every mass set to 25 u, melted the middle of the stack at 5000 K, held it at 3200 K for 4.5 ps, cooled it to 1400 K in 9 ps and then to 100 K, and relaxed it. r²SCAN at 500 eV (PAW, Γ point, dipole correction) then relaxed it for up to 12 steps, towards 0.12 eV/Å. Atoms tagged 0 stayed where the potentials put them, and those tagged 2 moved as one body. The undoped stacks' and crystalline oxides' values were calculated beforehand in the DFT code, with the same PAW files. A threshold shift is the vacuum step of a blank, which is the same stack with a layer of HfO₂, less this stack's.", "check_against_measurements": "This method missed its check: for six elements, differences between mean shifts were 0.32 V off, where 0.25 was allowed and predicting no change gives 0.44. That supports a large change's direction, and not its size. The other quantities are unchecked. No measured shift was compared for Ga. No measured shift was compared for Zr.", "limits": "There is no silicon channel, gate metal or fixed charge, and the layer was put at the interface by hand. The potentials have no explicit long-range electrostatics. PET-MAD's energies favour large dipoles more than r²SCAN's do, so it probably exaggerates differences between layers. The slab's free faces can set its gap. The melt's height is fixed by an assumed volume for each oxide, which the added thickness mostly repeats.", "note": "This is one small glass. Its step scatters from glass to glass by 0.6 to 1.2 V, depending on the layer, so only the mean of many is a prediction. A state's shares are as the DFT code divides it among the atoms, and another division would give other shares.", "zero_of_the_shifts": "The blank only adds HfO₂ to HfO₂, which should shift nothing, yet its vacuum step lies 0.26 ± 0.05 V from that of the stack with no layer, for an unknown cause. So the zero of these shifts is unsure by about that much, and those from the blank were mostly more negative than the measured ones. This layer's mean shift is negative from the blank and positive from the stack with no layer, so the calculation doesn't show which way it moves a threshold.", "threshold_shift_of_all_cells_V": {"mean": -0.152, "standard_error": 0.068, "cells": 128, "mean_from_the_stack_with_no_layer": 0.113}, "r2SCAN": {"vacuum_step_hafnia_less_silica_eV": -1.016, "slab_gap_eV": 3.95, "highest_filled_state_shares": {"O": 0.95, "Si": 0.0, "Hf": 0.05, "Ga": 0.0, "Zr": 0.0}, "lowest_empty_state_shares": {"O": 0.34, "Si": 0.01, "Hf": 0.08, "Ga": 0.0, "Zr": 0.57}, "threshold_shift_V": -0.841, "largest_force_left_eV_per_angstrom": 0.254, "dopants": {"Ga": {"effective_coordination_number": 3.79, "oxygen_bond_angstrom": 1.844, "share_of_its_oxygens_on_Si": 0.5, "share_of_its_oxygens_on_Hf": 0.5}, "Zr": {"effective_coordination_number": 4.84, "oxygen_bond_angstrom": 2.062, "share_of_its_oxygens_on_Si": 0.36, "share_of_its_oxygens_on_Hf": 0.68}}, "Si_O_Si_bridges": 39, "oxygens_on_one_Si": 18, "O_O_bonds": 0}, "structure_from_the_learned_potentials": {"cell_angstrom": [10.5, 10.5, 29.0], "elements": "O O Si O Si O O O O O Si Si O O O O O O O Si O O Si O O O O O Si O O O O Si O Si O Si O O Si O O O Si O O O Si O Si Si Si Si Si O O O O O O O O O Si Si Si Si O Si O Si Hf O O O Hf Hf O O O O O O Hf Hf O O O O O O O O O O O O O O O Hf Hf O O Hf Hf O O Hf Hf O O O Hf O O Hf Hf Hf O Hf O O O O O Hf O O Hf Hf O Hf O O O O Hf Hf O O Hf Hf O Ga O O O Ga Zr O O Zr Zr Zr O O Zr O O O Zr O O O O", "tags": "00010011011110000011101100110101000001010110010010111111110011111000000011221221212122212111122122222211211112222122112211212112221121111212111211111111111111111111111", "positions_angstrom": [[3.497, 2.172, 6.248], [4.709, 10.22, 8.575], [0.591, 2.062, 8.61], [7.397, 2.552, 9.331], [2.102, 1.363, 6.258], [1.678, 7.81, 5.15], [0.75, 1.951, 10.201], [0.863, 0.588, 15.076], [9.574, 1.588, 8.266], [8.647, 0.466, 10.447], [6.989, 4.056, 9.785], [5.3, 4.537, 12.261], [5.196, 6.14, 12.61], [1.025, 2.388, 5.593], [9.637, 4.157, 6.341], [4.038, 8.484, 5.802], [7.383, 0.137, 8.217], [5.687, 0.768, 6.408], [4.448, 0.968, 12.874], [4.754, 7.692, 12.343], [10.398, 6.099, 10.14], [10.448, 8.305, 8.883], [4.713, 1.023, 9.595], [8.136, 4.422, 10.916], [1.365, 6.654, 7.531], [8.922, 6.267, 7.962], [8.364, 7.848, 10.204], [2.266, 7.858, 9.84], [2.509, 8.99, 5.908], [4.688, 7.836, 10.728], [2.26, 10.498, 5.383], [3.533, 1.625, 10.531], [4.19, 7.248, 8.179], [8.236, 1.189, 9.085], [9.948, 6.637, 5.615], [6.011, 10.142, 7.549], [7.526, 5.428, 5.921], [3.715, 7.05, 9.723], [5.747, 3.474, 6.323], [1.709, 0.7, 17.878], [4.978, 2.168, 6.862], [5.797, 0.503, 10.726], [0.741, 4.025, 11.788], [4.911, 2.234, 8.506], [9.001, 5.64, 6.47], [5.657, 9.018, 12.683], [5.216, 6.1, 6.283], [1.629, 1.094, 7.807], [0.652, 2.414, 11.747], [0.963, 3.523, 7.97], [1.125, 2.066, 18.474], [9.434, 7.053, 9.278], [2.977, 8.264, 14.755], [3.498, 2.047, 12.118], [5.725, 0.117, 12.312], [3.219, 5.67, 10.398], [3.371, 7.827, 13.197], [1.952, 1.834, 12.543], [6.573, 4.87, 8.376], [2.074, 9.091, 7.461], [7.089, 0.641, 13.004], [5.656, 4.189, 10.715], [8.504, 10.445, 15.161], [5.021, 4.906, 16.081], [7.397, 1.021, 14.566], [6.244, 4.941, 6.769], [4.938, 7.596, 6.811], [1.471, 7.997, 8.456], [6.199, 8.6, 7.083], [1.042, 6.544, 5.932], [1.518, 5.007, 5.648], [0.704, 3.779, 6.368], [8.29, 6.201, 18.408], [4.529, 10.36, 20.164], [6.326, 6.518, 22.035], [9.826, 3.995, 21.845], [6.12, 4.001, 19.71], [8.076, 5.403, 22.327], [8.072, 9.282, 23.78], [7.432, 8.044, 18.395], [6.326, 3.994, 21.843], [4.544, 5.185, 20.333], [2.825, 6.517, 22.036], [3.832, 10.431, 17.362], [4.575, 5.404, 22.326], [1.074, 0.155, 22.312], [8.079, 6.843, 23.847], [4.736, 8.207, 18.613], [9.825, 1.274, 22.027], [1.316, 8.293, 14.857], [6.488, 0.115, 18.038], [9.175, 8.082, 14.706], [4.548, 2.951, 19.185], [4.573, 9.283, 23.784], [4.576, 6.842, 23.85], [1.074, 5.237, 20.07], [6.323, 9.246, 21.831], [4.574, 4.029, 23.796], [9.826, 6.52, 22.025], [4.573, 1.587, 23.841], [9.826, 9.249, 21.829], [6.326, 7.992, 23.417], [2.935, 4.092, 19.692], [1.213, 2.621, 20.004], [2.825, 9.244, 21.83], [2.587, 0.852, 15.912], [9.76, 3.72, 19.806], [10.011, 2.16, 18.277], [8.134, 10.306, 20.11], [1.074, 5.403, 22.325], [9.826, 7.991, 23.412], [1.076, 4.029, 23.797], [1.075, 1.586, 23.843], [7.371, 6.134, 16.372], [2.825, 7.992, 23.418], [2.824, 1.27, 22.025], [8.168, 5.143, 20.192], [10.341, 9.681, 14.181], [9.825, 2.736, 23.425], [6.325, 2.736, 23.423], [7.907, 2.64, 19.75], [8.306, 8.652, 16.504], [8.074, 4.029, 23.799], [9.255, 9.984, 17.761], [2.824, 3.993, 21.842], [9.83, 4.874, 18.181], [1.702, 8.201, 18.526], [4.574, 0.154, 22.311], [1.07, 6.842, 23.847], [6.325, 1.27, 22.029], [9.92, 9.281, 19.623], [2.882, 9.705, 19.061], [8.075, 1.587, 23.845], [0.932, 6.379, 18.258], [1.093, 10.265, 20.147], [2.006, 3.27, 17.799], [6.234, 8.529, 16.113], [1.074, 9.282, 23.783], [10.372, 6.424, 14.88], [8.075, 0.157, 22.312], [9.831, 7.328, 19.432], [2.967, 5.549, 18.16], [5.34, 6.893, 17.099], [2.825, 2.736, 23.421], [3.498, 9.794, 14.955], [9.144, 9.337, 10.878], [3.695, 7.251, 15.829], [6.479, 4.079, 13.314], [3.08, 2.703, 15.474], [5.398, 10.139, 16.502], [2.977, 4.489, 16.354], [9.735, 7.149, 16.945], [6.042, 0.948, 15.428], [1.366, 5.81, 11.356], [6.181, 9.316, 19.618], [8.056, 1.394, 18.193], [10.239, 9.468, 12.269], [1.256, 5.576, 16.13], [8.551, 3.722, 12.813], [9.001, 4.983, 14.32], [6.269, 5.576, 18.486], [0.774, 6.382, 13.126], [6.951, 4.264, 15.629], [9.76, 2.132, 12.507], [7.962, 2.55, 14.573], [7.3, 3.057, 17.168], [3.96, 3.591, 12.488]]}, "structure_after_r2SCAN": {"cell_angstrom": [10.5, 10.5, 29.0], "elements": "O O Si O Si O O O O O Si Si O O O O O O O Si O O Si O O O O O Si O O O O Si O Si O Si O O Si O O O Si O O O Si O Si Si Si Si Si O O O O O O O O O Si Si Si Si O Si O Si Hf O O O Hf Hf O O O O O O Hf Hf O O O O O O O O O O O O O O O Hf Hf O O Hf Hf O O Hf Hf O O O Hf O O Hf Hf Hf O Hf O O O O O Hf O O Hf Hf O Hf O O O O Hf Hf O O Hf Hf O Ga O O O Ga Zr O O Zr Zr Zr O O Zr O O O Zr O O O O", "tags": "00010011011110000011101100110101000001010110010010111111110011111000000011221221212122212111122122222211211112222122112211212112221121111212111211111111111111111111111", "positions_angstrom": [[3.497, 2.172, 6.248], [4.709, 10.22, 8.575], [0.591, 2.062, 8.61], [7.384, 2.535, 9.291], [2.102, 1.363, 6.258], [1.678, 7.81, 5.15], [0.819, 1.884, 10.186], [1.095, 0.592, 14.804], [9.574, 1.588, 8.266], [8.694, 0.44, 10.416], [7.033, 4.046, 9.748], [5.434, 4.539, 12.242], [5.377, 6.147, 12.571], [1.025, 2.388, 5.593], [9.637, 4.157, 6.341], [4.038, 8.484, 5.802], [7.383, 0.137, 8.217], [5.687, 0.768, 6.408], [4.598, 0.984, 12.813], [4.927, 7.689, 12.242], [10.428, 6.058, 10.09], [10.448, 8.305, 8.883], [4.736, 1.028, 9.58], [8.229, 4.38, 10.812], [1.365, 6.654, 7.531], [8.922, 6.267, 7.962], [8.401, 7.828, 10.217], [2.288, 7.81, 9.824], [2.509, 8.99, 5.908], [4.79, 7.759, 10.637], [2.26, 10.498, 5.383], [3.598, 1.646, 10.541], [4.19, 7.248, 8.179], [8.236, 1.189, 9.085], [9.948, 6.637, 5.615], [6.011, 10.142, 7.549], [7.526, 5.428, 5.921], [3.736, 7.01, 9.698], [5.747, 3.474, 6.323], [1.656, 0.208, 17.53], [4.978, 2.168, 6.862], [5.883, 0.529, 10.64], [0.473, 3.883, 11.752], [4.911, 2.234, 8.506], [9.001, 5.64, 6.47], [5.832, 9.027, 12.544], [5.216, 6.1, 6.283], [1.629, 1.094, 7.807], [0.686, 2.273, 11.753], [0.963, 3.523, 7.97], [1.135, 1.641, 18.016], [9.44, 7.023, 9.283], [3.093, 8.256, 14.557], [3.617, 2.081, 12.124], [5.857, 0.132, 12.212], [3.28, 5.579, 10.272], [3.535, 7.879, 13.028], [2.063, 1.909, 12.517], [6.573, 4.87, 8.376], [2.074, 9.091, 7.461], [7.237, 0.683, 12.855], [5.726, 4.191, 10.693], [8.65, 10.408, 14.975], [4.93, 4.799, 15.773], [7.554, 0.994, 14.42], [6.244, 4.941, 6.769], [4.938, 7.596, 6.811], [1.471, 7.997, 8.456], [6.199, 8.6, 7.083], [1.042, 6.544, 5.932], [1.518, 5.007, 5.648], [0.704, 3.779, 6.368], [8.332, 5.86, 17.949], [4.639, 10.017, 19.773], [6.426, 6.137, 21.609], [9.926, 3.614, 21.419], [6.246, 3.605, 19.204], [8.176, 5.022, 21.901], [8.171, 8.901, 23.354], [7.34, 7.653, 17.886], [6.426, 3.613, 21.417], [4.639, 4.781, 19.893], [2.925, 6.136, 21.61], [3.964, 10.341, 17.169], [4.675, 5.023, 21.901], [1.174, -0.226, 21.886], [8.179, 6.462, 23.421], [4.702, 7.909, 18.251], [9.925, 0.894, 21.601], [1.44, 8.332, 14.608], [6.597, -0.278, 17.644], [9.337, 8.088, 14.347], [4.609, 2.56, 18.741], [4.673, 8.902, 23.358], [4.675, 6.461, 23.424], [1.102, 4.872, 19.688], [6.422, 8.865, 21.405], [4.674, 3.648, 23.37], [9.926, 6.14, 21.599], [4.673, 1.206, 23.415], [9.926, 8.868, 21.403], [6.426, 7.612, 22.991], [3.064, 3.67, 19.301], [1.324, 2.302, 19.484], [2.925, 8.863, 21.404], [2.745, 0.877, 15.753], [9.851, 3.402, 19.382], [10.031, 1.84, 17.852], [8.226, 9.938, 19.693], [1.174, 5.022, 21.9], [9.926, 7.61, 22.986], [1.176, 3.648, 23.372], [1.175, 1.206, 23.417], [7.429, 5.726, 15.931], [2.925, 7.611, 22.992], [2.924, 0.889, 21.599], [8.226, 4.766, 19.725], [10.475, 9.766, 13.924], [9.925, 2.356, 22.999], [6.425, 2.355, 22.997], [8.062, 2.228, 19.529], [8.373, 8.477, 16.123], [8.174, 3.648, 23.373], [9.36, 9.634, 17.453], [2.923, 3.612, 21.416], [9.91, 4.554, 17.731], [1.591, 7.905, 18.285], [4.673, -0.227, 21.885], [1.17, 6.461, 23.421], [6.425, 0.889, 21.603], [10.132, 8.872, 19.226], [2.973, 9.379, 18.703], [8.175, 1.206, 23.419], [0.953, 6.03, 17.913], [1.215, 9.975, 19.8], [2.083, 2.611, 17.083], [6.302, 8.347, 15.672], [1.174, 8.901, 23.357], [10.573, 6.446, 14.537], [8.175, -0.224, 21.886], [9.78, 6.951, 19.036], [2.878, 5.06, 17.797], [5.445, 6.727, 16.732], [2.925, 2.355, 22.995], [3.718, 9.755, 14.815], [9.314, 9.319, 10.722], [3.736, 7.202, 15.617], [6.604, 3.996, 13.25], [3.432, 2.564, 14.979], [5.39, 9.945, 16.074], [2.972, 4.25, 15.913], [9.716, 6.91, 16.534], [6.19, 0.892, 15.259], [1.436, 5.553, 11.178], [6.252, 8.956, 19.221], [8.134, 0.97, 18.006], [10.518, 9.452, 12.023], [1.312, 5.442, 15.8], [8.752, 3.635, 12.67], [9.386, 5.018, 13.834], [6.296, 5.27, 18.056], [1.249, 6.282, 12.914], [6.769, 3.916, 15.542], [9.872, 1.84, 12.573], [8.112, 2.522, 14.538], [7.131, 2.809, 17.216], [4.054, 3.641, 12.453]]}, "run_times": ["melt and quench of 2 cells with the learned potential PET-MAD, 64 runs (167 atoms): 3,161 to 8,061 s each on 4 vCPUs (AMD EPYC).", "r²SCAN relaxation, 128 runs (167 atoms): 102 to 1,540 s each on 16 vCPUs (AMD EPYC, Intel Xeon).", "HSE06 single point, 4 runs (167 atoms): 429 to 644 s each on 16 vCPUs (AMD EPYC)."]}